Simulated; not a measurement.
{"formula": "CsNaLiH3", "space_group": "Cmcm", "property": "band gap", "method": {"name": "HSE06, without phonons or spin–orbit coupling, but for the values that name the coupling", "program": "dft", "known_error": "In our tests on 150 semiconductors to which it gave 1 to 4 eV, HSE06 missed the measured gap by 0.3 eV on average, and was up to about 1 eV too narrow in ionic ones."}, "notes": ["HSE06's band edges were sought on its k-mesh, at points where the ground state's bands lie at or near their edges, and where its own levels pointed to a narrower gap. So a place that symmetry doesn't fix is usually taken from those bands, and is only rough.", "Coordinates of k are in the reciprocal axes of the conventional cell."], "values": {"band_gap_eV": 3.86, "gap_type": "indirect", "valence_top_at": "Γ", "conduction_bottom_at": "zone-boundary point k = (0.5, 0.5, 0.5)", "least_direct_gap_eV": 4.07, "least_direct_gap_at": "near k = (0, 0.45, 0)", "band_gap_with_spin_orbit_eV": 3.86}, "structure": {"cell": {"a": 6.085, "b": 10.958, "c": 6.061}, "sites": [["Cs", "4c", 0, 0.2435, 0.25], ["Na", "4c", 0, 0.562, 0.25], ["Li", "4c", 0, 0.9419, 0.25], ["H", "4c", 0, 0.7682, 0.25], ["H", "8e", 0.2299, 0, 0]], "relaxed_in": "r²SCAN", "starting_structure": "a calculated one from the Alexandria database"}, "ground_state": {"method": "r²SCAN", "program": "dft", "energy_above_hull_meV_per_atom": 35, "band_gap_eV": 3.44, "magnetic_order": "none"}, "notes_on_the_results": {"notes": ["Spin–orbit coupling doesn't change the gap in r²SCAN on this structure, and so is taken not to change HSE06's."]}, "run_times": {"this_property": ["HSE06 single point with band energies (12 atoms, 3×3×3 k-mesh, bands at 8 k-points): 11 s on 16 vCPUs (Intel Xeon).", "r²SCAN+SOC single point with band energies (12 atoms, 60 k-points, with a search for the band edges over many further k-points): 11 s on 16 vCPUs (Intel Xeon).", "Together these used 5.9 vCPU-minutes.", "Of these, the runs added for a study of the band edges with spin–orbit coupling (methods run: r²SCAN+SOC) used 2.9 vCPU-minutes.", "A calculation may also rest on runs that weren't added for it."]}}